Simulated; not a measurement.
{"material": "amorphous SiO₂/largely crystalline HfO₂ with an oxide layer of Sc, at 3.6×10¹⁴ cations/cm²", "family": "thinner and thicker dipole layers between amorphous silica and largely crystalline hafnia", "design": {"dopant": "Sc", "codopant": null, "share": 50, "cations": 4}, "added_cations_1e14_per_cm2": {"Sc": 3.63}, "method": "Learned potentials made this structure. NEP89 quenched the two films, and PET-MAD relaxed them, and then, with every mass set to 25 u, melted the middle of the stack at 5000 K, held it at 3200 K for 4.5 ps, cooled it to 1400 K in 9 ps and then to 100 K, and relaxed it. r²SCAN at 500 eV (PAW, Γ point, dipole correction) then relaxed it for up to 12 steps, towards 0.12 eV/Å. Atoms tagged 0 stayed where the potentials put them, and those tagged 2 moved as one body. The undoped stacks' and crystalline oxides' values were calculated beforehand in the DFT code, with the same PAW files. A threshold shift is the vacuum step of a blank, which is the same stack with a layer of HfO₂, less this stack's. The blank's layer has as many cations as this one. What HSE06 adds to the blank is taken from a blank with eight. No cell was tested for whether bonds still join the silica to the hafnia.", "check_against_measurements": "At this dose the method failed its check. With La, Al and Y, mean shifts from the blank were 0.165 V off, where predicting no shift gives 0.166, though the three came out in the measured order. From the stack with no layer, which wasn't the check's zero, they were 0.05 V off. The measured values were interpolated or scaled from other doses, and the other elements and quantities are unchecked at this one. Measured with Sc alone, in other stacks: −0.05 V for a whole film of its oxide, with fixed charge taken out (Adachi et al., ECS Transactions 11(4), 157, 2007).", "limits": "There is no silicon channel, gate metal or fixed charge, and the layer was put at the interface by hand. The potentials have no explicit long-range electrostatics. PET-MAD's energies favour large dipoles more than r²SCAN's do, so it probably exaggerates differences between layers. The slab's free faces can set its gap. The melt's height is fixed by an assumed volume for each oxide, which the added thickness mostly repeats.", "note": "This is one small glass. Its step scatters from glass to glass by 0.6 to 1.2 V, depending on the layer, so only the mean of many is a prediction. A state's shares are as the DFT code divides it among the atoms, and another division would give other shares.", "zero_of_the_shifts": "The blank only adds HfO₂ to HfO₂, which should shift nothing, yet its vacuum step lies 0.21 ± 0.05 V from that of the stack with no layer, for an unknown cause. So the zero of these shifts is unsure by about that much, and those from the blank were mostly more negative than the measured ones. This layer's mean shift is negative from the blank and positive from the stack with no layer, so the calculation doesn't show which way it moves a threshold.", "threshold_shift_of_all_cells_V": {"mean": -0.007, "standard_error": 0.067, "cells": 128, "mean_from_the_stack_with_no_layer": 0.206}, "r2SCAN": {"vacuum_step_hafnia_less_silica_eV": -2.533, "slab_gap_eV": 3.807, "highest_filled_state_shares": {"O": 0.96, "Si": 0.03, "Hf": 0.0, "Sc": 0.01}, "lowest_empty_state_shares": {"O": 0.39, "Si": 0.0, "Hf": 0.61, "Sc": 0.0}, "threshold_shift_V": 0.453, "largest_force_left_eV_per_angstrom": 0.048, "dopants": {"Sc": {"effective_coordination_number": 4.31, "oxygen_bond_angstrom": 2.018, "share_of_its_oxygens_on_Si": 0.84, "share_of_its_oxygens_on_Hf": 0.47}}, "Si_O_Si_bridges": 39, "oxygens_on_one_Si": 18, "O_O_bonds": 0}, "structure_from_the_learned_potentials": {"cell_angstrom": [10.5, 10.5, 28.0], "elements": "O O O O O Si O Si O O O O Si O Si O Si O Si O O O O Si O Si Si Si O Si O O O Si O Si Si O Si Si O O Si O O Si O Si O O O O O O O Si Si O O O O Si O O O O O O Si O O Si O Hf O O O O Hf Hf O O Hf O O Hf O O Hf O Hf O O O O O Hf O Hf O O O O O O O Hf O O O Hf Hf Hf O O Hf O Hf Hf O O O Hf Hf Hf O O O O O O Hf Hf Hf O O Hf O O O O O O Hf O Sc O O O Sc O O Sc Sc", "tags": "0001011101010110011000000001011011100000001011011100110001011111101111011222212112112211212122221211222212212112211212122211112221121112111112121111111111", "positions_angstrom": [[1.98, 3.914, 8.097], [7.871, 2.614, 8.215], [5.545, 5.747, 6.719], [6.91, 7.435, 16.896], [4.013, 0.08, 6.139], [0.821, 3.388, 14.153], [5.043, 4.598, 10.931], [0.234, 5.348, 11.802], [9.98, 6.447, 5.337], [8.096, 1.23, 14.677], [4.756, 4.007, 8.487], [5.594, 1.359, 14.983], [0.583, 4.335, 8.827], [6.851, 10.054, 10.056], [4.152, 9.103, 11.411], [0.914, 9.46, 9.077], [7.845, 2.907, 6.6], [2.421, 3.591, 14.492], [2.044, 10.454, 9.694], [8.814, 4.104, 6.079], [8.344, 1.584, 5.765], [6.611, 7.559, 8.396], [1.002, 4.284, 5.683], [5.262, 9.753, 6.755], [1.362, 9.98, 6.563], [8.335, 0.04, 6.287], [10.143, 5.045, 6.178], [3.413, 4.864, 14.634], [5.351, 8.254, 6.132], [5.301, 4.9, 12.485], [3.639, 2.191, 17.028], [2.798, 0.661, 8.391], [9.149, 5.598, 12.141], [6.131, 0.738, 10.999], [4.745, 0.104, 11.526], [9.176, 7.733, 5.976], [5.084, 4.227, 6.917], [10.095, 8.07, 7.272], [2.203, 3.553, 6.509], [0.196, 9.522, 7.628], [6.27, 3.27, 6.349], [4.989, 9.603, 8.342], [6.722, 0.666, 13.954], [9.394, 0.018, 7.542], [8.902, 2.094, 10.908], [5.79, 3.686, 9.806], [2.123, 1.965, 6.204], [0.161, 8.725, 15.61], [6.868, 1.121, 12.398], [3.91, 5.506, 13.189], [6.756, 10.362, 6.626], [8.835, 9.25, 5.358], [5.19, 8.139, 10.572], [8.024, 4.378, 14.324], [10.26, 2.956, 8.999], [2.582, 0.539, 6.791], [6.294, 7.138, 6.849], [1.419, 1.019, 10.731], [7.734, 7.048, 6.168], [3.794, 8.456, 12.806], [8.418, 6.774, 14.496], [8.03, 5.665, 13.302], [7.418, 4.096, 9.963], [1.132, 6.515, 12.32], [0.584, 3.892, 12.543], [10.331, 5.324, 7.78], [5.789, 2.081, 10.137], [0.575, 5.076, 10.251], [8.634, 2.953, 9.587], [1.061, 8.553, 14.356], [3.7, 4.014, 6.101], [6.001, 8.802, 9.34], [8.976, 10.012, 18.231], [1.897, 7.254, 21.135], [5.395, 0.57, 22.663], [0.147, 0.884, 20.836], [5.394, 3.378, 22.601], [1.934, 2.372, 18.951], [8.898, 2.003, 21.13], [5.354, 0.859, 17.108], [10.491, 7.344, 16.593], [1.895, 0.571, 22.658], [3.824, 3.44, 18.584], [8.82, 2.258, 19.064], [5.398, 8.631, 22.609], [5.398, 7.255, 21.139], [0.81, 9.706, 16.75], [5.462, 9.961, 18.67], [3.648, 9.919, 22.234], [1.812, 7.512, 18.868], [0.149, 9.921, 22.232], [3.439, 5.212, 17.855], [3.646, 0.885, 20.843], [8.897, 5.818, 22.66], [5.392, 5.817, 22.662], [7.151, 8.663, 20.658], [1.992, 0.861, 17.401], [0.147, 6.137, 20.84], [8.748, 0.78, 16.523], [5.418, 7.432, 19.004], [1.895, 5.817, 22.656], [3.646, 6.138, 20.84], [1.893, 3.378, 22.595], [7.146, 6.138, 20.847], [7.177, 2.157, 16.947], [3.64, 3.407, 20.645], [0.144, 4.667, 22.225], [4.702, 4.734, 15.614], [0.146, 8.658, 20.654], [2.44, 6.083, 15.151], [0.033, 3.28, 18.501], [3.643, 4.668, 22.226], [5.396, 2.003, 21.134], [8.987, 4.554, 17.951], [0.96, 4.793, 17.678], [7.148, 9.921, 22.238], [6.99, 10.042, 16.692], [1.896, 2.002, 21.127], [7.186, 8.766, 18.462], [1.9, 8.629, 22.604], [8.895, 3.379, 22.599], [0.142, 3.409, 20.642], [1.964, 6.359, 17.148], [5.334, 6.081, 17.339], [0.054, 8.778, 18.588], [0.082, 1.792, 17.051], [7.145, 3.412, 20.648], [7.147, 0.888, 20.849], [8.898, 8.63, 22.612], [6.554, 5.953, 12.709], [5.448, 2.141, 18.899], [7.145, 4.668, 22.231], [7.26, 3.524, 18.452], [3.722, 8.861, 18.505], [8.919, 7.601, 19.03], [8.902, 0.572, 22.66], [8.955, 5.333, 16.023], [3.634, 10.216, 16.926], [5.596, 4.66, 18.756], [6.998, 4.789, 16.617], [9.209, 9.428, 15.423], [3.655, 8.661, 20.653], [0.454, 1.855, 13.894], [8.898, 7.257, 21.14], [5.595, 3.574, 13.314], [7.429, 8.492, 15.21], [1.928, 10.101, 18.916], [6.529, 9.564, 13.952], [3.792, 7.512, 16.998], [2.37, 7.387, 13.478], [10.436, 4.312, 15.169], [2.867, 9.313, 10.472], [6.346, 3.389, 15.085], [0.111, 1.842, 11.865]]}, "structure_after_r2SCAN": {"cell_angstrom": [10.5, 10.5, 28.0], "elements": "O O O O O Si O Si O O O O Si O Si O Si O Si O O O O Si O Si Si Si O Si O O O Si O Si Si O Si Si O O Si O O Si O Si O O O O O O O Si Si O O O O Si O O O O O O Si O O Si O Hf O O O O Hf Hf O O Hf O O Hf O O Hf O Hf O O O O O Hf O Hf O O O O O O O Hf O O O Hf Hf Hf O O Hf O Hf Hf O O O Hf Hf Hf O O O O O O Hf Hf Hf O O Hf O O O O O O Hf O Sc O O O Sc O O Sc Sc", "tags": "0001011101010110011000000001011011100000001011011100110001011111101111011222212112112211212122221211222212212112211212122211112221121112111112121111111111", "positions_angstrom": [[1.98, 3.914, 8.097], [7.871, 2.614, 8.215], [5.545, 5.747, 6.719], [7.281, 7.056, 16.834], [4.013, 0.08, 6.139], [0.998, 3.212, 14.103], [5.1, 4.562, 10.914], [0.39, 5.216, 11.802], [9.98, 6.447, 5.337], [8.358, 0.865, 14.594], [4.756, 4.007, 8.487], [5.865, 1.081, 14.94], [0.583, 4.335, 8.827], [6.9, 10.035, 10.008], [4.194, 9.105, 11.4], [0.914, 9.46, 9.077], [7.845, 2.907, 6.6], [2.613, 3.368, 14.4], [2.061, 10.437, 9.683], [8.814, 4.104, 6.079], [8.344, 1.584, 5.765], [6.611, 7.559, 8.396], [1.002, 4.284, 5.683], [5.262, 9.753, 6.755], [1.362, 9.98, 6.563], [8.335, 0.04, 6.287], [10.143, 5.045, 6.178], [3.615, 4.625, 14.596], [5.351, 8.254, 6.132], [5.461, 4.752, 12.451], [3.943, 1.855, 16.966], [2.798, 0.661, 8.391], [9.293, 5.437, 12.073], [6.203, 0.702, 10.969], [4.81, 0.098, 11.514], [9.176, 7.733, 5.976], [5.084, 4.227, 6.917], [10.095, 8.07, 7.272], [2.203, 3.553, 6.509], [0.196, 9.522, 7.628], [6.27, 3.27, 6.349], [4.989, 9.603, 8.342], [6.952, 0.381, 13.876], [9.394, 0.018, 7.542], [8.903, 2.099, 10.903], [5.83, 3.665, 9.769], [2.123, 1.965, 6.204], [0.428, 8.385, 15.594], [7.012, 0.956, 12.365], [4.1, 5.36, 13.195], [6.756, 10.362, 6.626], [8.835, 9.25, 5.358], [5.219, 8.143, 10.557], [8.225, 4.139, 14.249], [10.26, 2.956, 8.999], [2.582, 0.539, 6.791], [6.294, 7.138, 6.849], [1.437, 1.002, 10.721], [7.734, 7.048, 6.168], [3.901, 8.434, 12.801], [8.656, 6.528, 14.442], [8.215, 5.449, 13.256], [7.448, 4.108, 9.949], [1.305, 6.33, 12.39], [0.709, 3.746, 12.521], [10.331, 5.324, 7.78], [5.86, 2.069, 10.15], [0.693, 5.054, 10.243], [8.648, 2.956, 9.577], [1.336, 8.285, 14.348], [3.7, 4.014, 6.101], [6.016, 8.799, 9.319], [9.259, 9.657, 18.167], [2.216, 6.882, 21.077], [5.713, 0.199, 22.605], [0.465, 0.513, 20.778], [5.712, 3.006, 22.542], [2.239, 1.997, 18.896], [9.216, 1.632, 21.072], [5.655, 0.52, 17.059], [10.749, 7.008, 16.571], [2.213, 0.2, 22.6], [4.113, 3.088, 18.528], [9.121, 1.906, 19.015], [5.717, 8.26, 22.551], [5.716, 6.883, 21.081], [1.103, 9.347, 16.736], [5.781, 9.604, 18.61], [3.966, 9.548, 22.176], [2.12, 7.178, 18.832], [0.467, 9.55, 22.174], [3.756, 4.871, 17.807], [3.965, 0.514, 20.784], [9.216, 5.447, 22.602], [5.711, 5.446, 22.604], [7.469, 8.291, 20.599], [2.297, 0.503, 17.345], [0.465, 5.766, 20.782], [9.038, 0.446, 16.43], [5.75, 7.074, 18.949], [2.214, 5.446, 22.598], [3.965, 5.766, 20.782], [2.212, 3.007, 22.537], [7.465, 5.767, 20.789], [7.484, 1.79, 16.896], [3.959, 3.036, 20.587], [0.463, 4.296, 22.167], [4.926, 4.449, 15.542], [0.465, 8.287, 20.596], [2.658, 5.824, 15.154], [0.33, 2.912, 18.432], [3.961, 4.296, 22.168], [5.714, 1.632, 21.075], [9.283, 4.176, 17.848], [1.308, 4.455, 17.776], [7.466, 9.549, 22.18], [7.269, 9.689, 16.617], [2.214, 1.631, 21.069], [7.506, 8.41, 18.392], [2.218, 8.258, 22.546], [9.214, 3.008, 22.541], [0.46, 3.037, 20.584], [2.248, 6.008, 17.147], [5.635, 5.728, 17.316], [0.346, 8.431, 18.538], [0.384, 1.44, 16.979], [7.463, 3.04, 20.589], [7.465, 0.517, 20.791], [9.217, 8.259, 22.554], [6.723, 5.774, 12.727], [5.744, 1.784, 18.842], [7.463, 4.297, 22.173], [7.56, 3.155, 18.39], [4.03, 8.521, 18.452], [9.229, 7.241, 18.981], [9.22, 0.2, 22.602], [9.126, 5.091, 15.98], [3.944, 9.867, 16.878], [5.892, 4.294, 18.721], [7.226, 4.419, 16.565], [9.481, 9.092, 15.393], [3.974, 8.29, 20.595], [0.563, 1.701, 13.862], [9.216, 6.886, 21.082], [5.75, 3.386, 13.222], [7.663, 8.222, 15.128], [2.252, 9.763, 18.872], [6.766, 9.285, 13.846], [4.102, 7.17, 16.967], [2.65, 7.161, 13.454], [10.668, 4.127, 15.18], [2.889, 9.317, 10.489], [6.524, 3.121, 14.97], [0.096, 1.721, 11.853]]}, "run_times": ["melt and quench of 2 cells with the learned potential PET-MAD, 64 runs (154 atoms): 1,883 to 4,346 s each on 4 vCPUs (AMD EPYC, Intel Xeon).", "r²SCAN relaxation, 128 runs (154 atoms): 101 to 874 s each on 16 vCPUs (AMD EPYC, Intel Xeon).", "HSE06 single point, 4 runs (154 atoms): 328 to 434 s each on 16 vCPUs (AMD EPYC)."]}